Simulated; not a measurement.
{"formula": "Zr2MnRu5Si2", "space_group": "P4/mbm", "property": "magnetic ground state among collinear orders", "method": {"name": "r²SCAN", "program": "dft", "known_error": "On metals of V to Ni other than oxides and halides in our tests, it told rightly whether a magnet has a net moment or is an antiferromagnet in 82 of 96, made strong magnets' net moments 14% too large on average, and gave moments to 13 of 22 that have no magnetic order. Its competing phases and elements may have used any of our builds. Put on one zero, their energies agreed within 0.13 meV per atom in nine of ten, but about one magnetic run in fifty ended in another state."}, "notes": ["The moments are spins alone, and a site's is that within a sphere whose radius is about 0.4 of its atom's shortest bond.", "Plain r²SCAN's moments in the antiferromagnetic metals that we tested were about right where the measured ones are large, but 1 to 2 μB too high where those are about 2 μB or less. Plain r²SCAN also gives moments, small or large, to many metals that have no magnetic order."], "caution": "Some of these results are doubtful; see the notes after them.", "values": {"magnetic_order": "antiferromagnetic", "kind_of_order_is_decided_in_this_method": true, "net_moment_μB_per_formula_unit": 0.0, "site_moments_μB": {"Mn": [3.75, -3.75]}, "list_of_orders": [{"order": "the ground state's order (spins opposed in none of the Mn–Mn pairs at 3.22 Å and all at 6.84 Å)", "energy_meV_per_magnetic_atom": -29}, {"order": "spins opposed in none of the Mn–Mn pairs at 3.22 Å and half at 6.84 Å", "energy_meV_per_magnetic_atom": -18.0}, {"order": "parallel spins", "energy_meV_per_magnetic_atom": 0}, {"order": "spins opposed in half of the Mn–Mn pairs at 3.22 Å and all at 6.84 Å", "energy_meV_per_magnetic_atom": 26}, {"order": "spins opposed in all of the Mn–Mn pairs at 3.22 Å and all at 6.84 Å", "energy_meV_per_magnetic_atom": 109}]}, "structure": {"cell": {"a": 9.676, "c": 3.222}, "sites": [["Zr", "4g", 0.1736, 0.6736, 0], ["Mn", "2a", 0, 0, 0], ["Ru", "2c", 0, 0.5, 0.5], ["Ru", "8j", 0.0696, 0.208, 0.5], ["Si", "4g", 0.3724, 0.8724, 0]], "relaxed_in": "r²SCAN", "starting_structure": "a calculated one from the Alexandria database"}, "ground_state": {"method": "r²SCAN", "program": "dft", "energy_above_hull_meV_per_atom": 52}, "notes_on_the_results": {"notes": ["By their coarse meshes of k-points, the list's energies can be several meV off.", "Spins are parallel out to 6.44 Å, and opposed in all of the Mn–Mn pairs at 6.84 Å and in all at 7.56 Å. The spins form alternating (100) layers, 4.8 Å apart.", "This is the lowest state found from eight collinear starts. The list's distances and energies, per Mn, are from rougher runs with fewer k-points, on the structure relaxed from parallel spins. With the full k-points, and relaxed only where that promised a gain, this state lies 31 meV per Mn below parallel spins. Relaxing this order promised next to no gain, so its structure is the one to which the parallel start relaxed. The list leaves out further states, from +64 up."]}}